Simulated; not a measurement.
{"reaction": "SiCl4(CO) → SiCl4 + CO", "what": "Loss of CO from carbonyltetrachlorosilicon as a neutral molecule, in the gas", "ligands": {"CO": "carbonyl"}, "about": "Each species is calculated as one uncharged molecule in vacuum, in its lowest form found, whatever its form in a real solid, liquid or vapour. Molecules are chosen to fill series, and some have never been made.", "series": ["Loss of CO from MCl4(CO) as a neutral molecule, in the gas", "Loss of L from SiCl4L as a neutral molecule, in the gas"], "method": {"program": "The DFT code, in Gaussian basis sets, with all electrons and scalar relativity (X2C).", "structures": "Shapes, conformers and spins were searched with the learned potential OrbMol-v2. The lowest few of each spin were then relaxed in PBE0-D3(BJ), which also gave the harmonic vibrations. That used x2c-TZVPPall on C and H, and the energies' basis on other atoms.", "energies": "Single points on those structures, each with a search for lower electronic states, in x2c-TZVPPall (quadruple zeta from K on) with added diffuse functions, and with no counterpoise correction. Open shells are unrestricted, and so is a singlet where that lowers it. Each species has the spin that is lowest in ωB97M-V, which is the main method. ωB97M(2) is a double hybrid.", "CCSD(T)": "On restricted Hartree–Fock orbitals, in x2c-TZVPPall, plus MP2's change on going to x2c-QZVPPall with added diffuse functions. Hf to Hg instead have cc-pwCVTZ-PP and cc-pwCVQZ-PP, with core potentials. The valence is correlated, with any shells just under it, and the rest is frozen. It isn't extrapolated to a complete basis.", "thermal_terms": "An ideal gas at 1 bar, of rigid rotors with PBE0-D3(BJ)'s unscaled harmonic vibrations. The entropy of modes under about 100 cm⁻¹ is damped by Grimme's formula. Only one conformer counts, so entropies and free energies of floppy molecules are rough. All the methods share these terms, and the spin–orbit shift.", "charges_and_bond_orders": "Intrinsic charges and spin populations come from the DFT code's own form of intrinsic atomic orbitals, and bond orders are Wiberg–Mayer indices in similar orbitals.", "spin_orbit_coupling": "Only degenerate radicals' first-order lowering is counted, from their PBE0 orbitals, or for a free atom from the DFT code's built-in PBE atom."}, "check_against_measurements": "This reaction counts as unchecked, as the check had too few cases like it. On 25 measured binding enthalpies of neutral ligands (mostly CO on transition metals, and amines and ethers on group 13), ωB97M-V is off by a mean of 13 kJ/mol (12%), and misses the marks that were set beforehand.", "check_of_the_search": "Of 139 random reactions that were searched again, with 2.5 times the effort and other random starts, 0 of 263 species and 2 of 32 saddles came out over 4 kJ/mol lower. The largest fall in a barrier was 41 kJ/mol (13%). The reaction enthalpies moved by a mean of 0.1 kJ/mol (0.04%). That leaves out 1 whose repeat hadn't ended.", "products_less_reactants": {"enthalpy_at_298_K_kJ_per_mol": {"ωB97M-V": 1.6, "PBE0-D3(BJ)": 2.4, "r²SCAN-D4": 0.4, "ωB97M(2)": 1.0, "CCSD(T)": 0.8}, "agreement": "The 5 values leave its sign open, as at least one is within 4 kJ/mol of zero. They span 2 kJ/mol.", "its_parts_kJ_per_mol": {"ωB97M-V electronic energy": 5.3, "spin–orbit shift": 0.0, "PBE0-D3(BJ) zero-point energy": -1.2, "heating to 298 K": -2.6}, "PBE0-D3(BJ)_entropy_at_298_K_J_per_mol_K": 82, "ωB97M-V_Gibbs_energy_at_1_bar_kJ_per_mol": {"298 K": -23, "500 K": -44, "700 K": -65}, "D3(BJ)_dispersion's_part_of_PBE0's_value_kJ_per_mol": 5.4}, "the_broken_bond_in_PBE0-D3(BJ)": {"ligand": "CO", "binds": "not bonded to the centre", "distances_Å": {"Si–C": 3.889}, "bond_order": 0.0, "ligand's_intrinsic_charge_e": 0.0, "ligand's_Bader_charge_e": 0.0, "electronic_energy_to_part_the_unrelaxed_fragments_kJ_per_mol": 6, "their_relaxation_afterwards_kJ_per_mol": {"the rest": 0, "the ligand": 0}}, "ceilings_on_the_rate": {"method": "A rough ceiling, as no path was searched: the equilibrium constant, times the rate at which the two products would rejoin if every collision of hard spheres 5 Å across did so, and at most kT/h. A barrier to rejoining, a change of spin or the need to line up makes the real rate lower, perhaps by powers of ten. It's the forward rate alone, in the high-pressure limit, so a small molecule at a reactor's pressure can be far slower, and a surface far faster. The rates aren't checked against measurements, and an error of 10 kJ/mol changes one 8-fold at 300 °C. The methods share their entropies, whose error can be tenfold too, and isn't in the spread.", "200 °C": "In every method it's at the cap that kT/h sets, 10^13.0 per s, so the energies don't limit it.", "300 °C": "In every method it's at the cap that kT/h sets, 10^13.1 per s, so the energies don't limit it.", "400 °C": "In every method it's at the cap that kT/h sets, 10^13.1 per s, so the energies don't limit it."}, "species": [{"species": "SiCl4(CO)", "name": "carbonyltetrachlorosilicon", "formula": "CCl4OSi", "spin": "singlet", "starts_relaxed": {"by the learned potential": 32, "by DFT, until clearly higher": 7}, "in_PBE0-D3(BJ)": {"bonds_to_the_centre": [{"ligand": "Cl", "count": 4, "distances_Å": {"Si–Cl": 2.019}, "bond_order": 0.91, "relaxed_force_constant_N_per_m": 309, "ligand's_intrinsic_charge_e": -0.28}, {"ligand": "CO", "count": 1, "binds": "not bonded to the centre", "distances_Å": {"Si–C": 3.889}, "bond_order": 0.0, "ligand's_intrinsic_charge_e": 0.0}], "angles_degrees": {"Cl–Si–Cl": [109, 110]}, "centre's_charge_e": {"intrinsic": 1.13, "Bader": 2.96}, "dipole_moment_D": 0.19, "highest_filled_level_eV": -9.51, "orbital_gap_eV": 8.66, "zero_point_energy_kJ_per_mol": 33.8, "entropy_at_298_K_J_per_mol_K": 447, "strongest_harmonic_infrared_bands_[cm⁻¹,km/mol]": [[216, 16], [618, 513], [2237, 102]], "atoms_Å": "Si 0.000 0.000 0.000; Cl -1.050 -0.220 1.710; Cl -0.954 1.292 -1.230; Cl 0.165 -1.793 -0.921; Cl 1.850 0.704 0.417; C -0.169 3.553 1.572; O 0.145 4.626 1.460"}}, {"species": "SiCl4", "name": "silicon tetrachloride", "formula": "Cl4Si", "spin": "singlet", "starts_relaxed": {"by the learned potential": 16, "by DFT, until clearly higher": 3}, "in_PBE0-D3(BJ)": {"bonds_to_the_centre": [{"ligand": "Cl", "count": 4, "distances_Å": {"Si–Cl": 2.022}, "bond_order": 0.91, "relaxed_force_constant_N_per_m": 307, "ligand's_intrinsic_charge_e": -0.28}], "angles_degrees": {"Cl–Si–Cl": [109, 110]}, "centre's_charge_e": {"intrinsic": 1.13, "Bader": 2.96}, "dipole_moment_D": 0.0, "highest_filled_level_eV": -9.56, "orbital_gap_eV": 8.68, "zero_point_energy_kJ_per_mol": 19.2, "entropy_at_298_K_J_per_mol_K": 332, "strongest_harmonic_infrared_bands_[cm⁻¹,km/mol]": [[216, 16], [619, 517]], "atoms_Å": "Si 0.000 0.000 0.000; Cl 1.470 -1.113 -0.829; Cl 0.622 1.916 0.169; Cl -0.445 -0.730 1.832; Cl -1.647 -0.074 -1.170"}}, {"species": "CO", "name": "carbon monoxide", "formula": "CO", "smiles": "[C-]#[O+]", "spin": "singlet"}], "notes_on_the_results": {"remarks": ["In the lowest form found, CO is only loosely held, over 1.3 times the sum of the covalent radii from the centre."]}, "run_times": ["search over shapes, conformers and spins, with the learned potential OrbMol-v2, 3 runs (2 to 7 atoms): 11 to 55 s each on 4 vCPUs (AMD EPYC, Intel Xeon).", "PBE0-D3(BJ) relaxations and vibrations, in the DFT code, 3 runs (2 to 7 atoms): 6 to 331 s each on 4 vCPUs (AMD EPYC).", "single points in four functionals, with PBE0's charges and bond orders, in the DFT code, 3 runs (2 to 7 atoms): 9 to 69 s each on 4 vCPUs (AMD EPYC).", "CCSD(T) in a triple-zeta basis, and MP2 in a quadruple-zeta one, in the DFT code (7 atoms): 41 s on 16 vCPUs (AMD EPYC).", "CCSD(T) in a triple-zeta basis, and MP2 in a quadruple-zeta one, in the DFT code (5 atoms): 15 s on 8 vCPUs (AMD EPYC).", "CCSD(T) in a triple-zeta basis, and MP2 in a quadruple-zeta one, in the DFT code (2 atoms): 3 s on 4 vCPUs (AMD EPYC).", "PBE0-D3(BJ) single points of the two unrelaxed fragments, in the DFT code (5 atoms): 11 s on 4 vCPUs (AMD EPYC)."]}